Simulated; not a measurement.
{"material": "amorphous In₅₉Al₃₃Si₈ oxide", "nominal_atomic_percent": {"Al": 12.99, "In": 23.23, "O": 60.63, "Si": 3.15}, "how_its_cells_were_made": "The learned potential PET-MAD-S 1.6 cooled 6 melts of about 99 atoms (starting temperature 3400 to 3600 K) at 74 to 80 K/ps, with its pressure corrected to DFT's, to 45% of their starting temperature, and then to 300 K in a few ps. VASP, in r²SCAN+rVV10 without spin, then relaxed each glass's atoms and volume at 0 K. Springs kept the hot anions from pairing. So fast a quench leaves more disorder than a real glass has, and the composition may really crystallise or unmix.", "cell": "Number 5 of 6. One cell's values scatter about the glass's.", "atoms_in_the_cell": {"Al": 13, "In": 23, "O": 60, "Si": 3}, "structure": {"method": "A learned potential's quench, last relaxed in r²SCAN+rVV10 by our DFT code.", "cubic_cell_side_angstrom": 10.659, "positions_angstrom": {"Al": [[8.95, 8.17, 6.72], [2.44, 8.65, 3.24], [10.08, 4.91, 9.75], [7.83, 3.12, 4.35], [2.17, 9.55, 0.58], [0.18, 3.24, 3.44], [0.69, 5.98, 7.43], [2.9, 4.44, 2.41], [2.01, 1.01, 3.28], [7.33, 9.15, 9.51], [5.0, 8.62, 2.53], [5.41, 2.98, 0.79], [4.66, 0.47, 9.94]], "In": [[9.69, 0.51, 4.99], [3.33, 6.54, 5.28], [1.38, 8.98, 5.87], [6.24, 4.73, 6.31], [5.73, 5.25, 3.19], [1.7, 2.41, 0.33], [2.96, 8.69, 8.48], [9.79, 5.82, 4.58], [8.65, 3.31, 1.17], [7.21, 0.24, 1.37], [9.66, 0.62, 9.48], [7.84, 6.76, 1.03], [5.46, 8.81, 5.94], [5.29, 1.35, 3.96], [6.69, 1.19, 7.27], [10.18, 10.15, 1.67], [7.74, 8.6, 3.63], [0.43, 6.69, 1.97], [2.63, 3.52, 5.58], [9.52, 3.26, 6.67], [2.75, 5.96, 10.2], [10.62, 7.95, 9.52], [3.96, 3.12, 8.54]], "O": [[5.49, 6.22, 5.06], [0.4, 1.47, 3.81], [10.43, 1.34, 6.98], [2.03, 7.98, 10.31], [7.49, 8.31, 5.66], [2.29, 2.37, 7.27], [9.96, 9.35, 5.85], [1.12, 7.81, 7.64], [5.96, 8.63, 8.09], [5.47, 4.18, 9.76], [6.54, 5.96, 7.91], [1.84, 10.4, 7.39], [4.21, 6.89, 9.01], [5.8, 0.21, 5.66], [3.2, 10.19, 9.89], [1.59, 7.43, 4.3], [9.8, 6.5, 0.28], [10.61, 4.96, 2.93], [6.18, 1.91, 2.13], [4.13, 8.24, 4.01], [8.25, 4.75, 9.87], [9.9, 6.67, 6.42], [10.49, 3.6, 0.22], [8.81, 10.35, 3.23], [7.31, 3.21, 7.86], [0.86, 1.52, 9.24], [2.12, 5.41, 6.58], [4.14, 1.88, 0.22], [1.74, 3.08, 2.38], [8.32, 9.12, 0.61], [3.53, 8.32, 6.52], [6.05, 10.19, 10.44], [7.06, 2.6, 10.53], [6.65, 7.46, 10.1], [7.39, 4.88, 1.91], [6.23, 7.34, 2.41], [7.91, 0.1, 8.59], [2.64, 3.92, 9.9], [2.34, 5.87, 1.58], [3.29, 4.83, 4.05], [9.05, 2.87, 3.17], [10.24, 4.53, 7.98], [0.27, 9.84, 10.35], [3.5, 9.04, 1.76], [4.5, 3.72, 6.66], [8.17, 1.85, 5.6], [0.36, 3.74, 5.17], [3.31, 1.86, 4.14], [8.25, 4.55, 5.35], [4.98, 1.27, 8.41], [1.02, 8.69, 2.0], [4.55, 4.19, 1.78], [9.13, 7.2, 3.04], [6.12, 3.36, 4.38], [6.08, 9.95, 2.98], [2.03, 10.1, 4.14], [8.79, 8.34, 8.48], [1.71, 0.53, 1.51], [9.12, 1.15, 0.8], [0.84, 5.95, 9.26]], "Si": [[7.02, 3.82, 9.38], [5.81, 7.1, 8.75], [1.27, 1.21, 7.68]]}}, "density": {"method": "The volume that VASP's r²SCAN+rVV10 gave after the learned potential's quench.", "known_error": "It was 4% from the measured density (root mean square) in 45 oxide glasses and dense films.", "g_per_cm3": 5.53}, "thermal_conductivity": {"method": "Calculated by the harmonic theory of Allen and Feldman, in r²SCAN+rVV10 without spin, by our plane-wave PAW DFT code. That relaxed the cell's atoms again at its volume, to 0.003 eV/Å, and found its force constants by perturbation theory, at 500 eV and Γ. They were interpolated to 4×4×4 wavevectors, with the long-ranged forces of the Born charges. A mode's diffusivity sums its couplings to the others by the heat flux, and we gave that sum's delta function a Gaussian's standard deviation of 1.2 meV, which is four spacings of the lower half of the modes. The modes have Bose–Einstein statistics, and the structure is frozen at every temperature. Anharmonicity, the long free paths of sound waves, any electrons' heat and a film's interfaces are left out.", "known_error": "It usually reads low, and it failed its check on films. For about 55 bulk oxide glasses at room temperature, it gave a median 0.8 of the measured value, and 0.65 to 1.1 for eight in ten. About a quarter of those were measured as diffusivities, which we multiplied by our own heat capacities. For 19 oxide and nitride films the median was 0.8 too, but that range was 0.5 to 1.6, and it predicted the changes between one laboratory's films no better than assuming none. In–Zn and In–Ga–Zn oxides read 0.45 to 0.75, and no oxide of Hf or Zr could be checked. Other temperatures are nearly unchecked, and the cold values can be much lower still, as Si₃N₄'s was at 100 K.", "at_300_k_w_per_m_k": 0.749, "along_x_y_and_z_at_300_k_w_per_m_k": [0.761, 0.756, 0.729], "by_temperature_w_per_m_k": {"100 K": 0.391, "150 K": 0.528, "200 K": 0.627, "250 K": 0.698, "300 K": 0.749, "400 K": 0.812, "500 K": 0.848, "600 K": 0.869}}, "dielectric_response": {"method": "Perturbation theory in r²SCAN+rVV10 by our DFT code, on a shifted 2×2×2 mesh, with the ions' part from the harmonic modes at Γ. One soft mode can dominate that part in a cell.", "known_error": "These weren't themselves checked against measurements. In 356 oxide cells both constants were a median 2% above those of a method in VASP, whose static constant erred by about 25% against measured oxides. That one was 1.6 to 1.8 times too high for five of nine films with much La or Zr, and only 0.4 to 0.6 of the four highest measured constants, those of Nb₂O₅, SrTa₂O₆, LaLuO₃ and a bismuth borate.", "electronic_dielectric_constant": 3.72, "static_dielectric_constant": 13.3, "mean_born_charges_e": {"Al": 2.84, "In": 3.23, "O": -2.02, "Si": 3.33}}, "run_times": ["r²SCAN+rVV10 relaxation, perturbation theory with a field and Allen–Feldman sums in our DFT code (99 atoms): 485 s on 16 vCPUs (AMD EPYC)."]}